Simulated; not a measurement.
{"formula": "CsPaBr6", "space_group": "R-3m", "property": "orbital make-up of the electronic states", "method": {"name": "r²SCAN+rVV10, with Löwdin's projections of the states", "program": "our DFT code", "known_error": "In our tests on 61 crystals, our DFT code and VASP agreed within 0.05 eV on a centre and 1 point on a share nine times in ten, but another choice of orbitals often changes a share by 10 to 60% of itself, and typically moves a centre by 0.1 eV, or by 0.3 for an early metal's d and 0.7 for a metal's p."}, "notes": ["Our DFT code projects the states on free atoms' orbitals, made orthogonal by Löwdin's method, and our own script averages over energy, so counts and shares are approximate.", "A shell's centre is the mean energy of the middle 80% of its filled states, over all its element's atoms, and its marks are the means around their 10% and 90% points. Its count includes its share of the bonds, so a formally empty shell has one too.", "Energies are from the valence-band top, and states are counted down to −12 eV, or −17 for Cs 5p, Pa 6d and Br 4p. A shell may have gaps between its marks, so its centre is a mean and needn't be a level. Weight in a distant band can pull a mark far out, and the centre too.", "In reality the 5f states of Pa are much changed by spin–orbit coupling and by correlation, which are left out, so their figures are only a rough guide.", "The shares of the highest filled and the lowest empty state are means over any states that are degenerate with them. Those within 0.3 eV can differ, since a flatter band nearby can outweigh that state.", "The rest of the states lies in shells that aren't named, such as most elements' outer s, or in no orbital, as between the atoms. Most metals' empty p shells aren't projected on, so their neighbours' counts and shares take in part of that weight.", "The empty d shell of Cs isn't projected on, so the other atoms' shares take in part of that weight.", "The d shell of Pa is wide enough to take in part of the neighbours' states, so its weight in the filled states can be too high.", "These states are calculated without spin–orbit coupling, which would split Br 4p and Cs 5p.", "The remaining notes are on the crystal's structure and ground state.", "Few compounds of Pa have been made, so a missing competing phase is likelier than usual.", "Where empty 5f levels set the gap, that in r²SCAN+rVV10 can be far narrower than a hybrid functional's, and we haven't tested it against measurement.", "With spin–orbit coupling a gap in r²SCAN+rVV10 is usually too narrow, so it needn't be nearer the real one than the gap without."], "caution": "The crystal's structure or ground state is in some doubt; see the notes after the results.", "structure": {"cell": {"a": 7.46, "c": 20.387}, "sites": [["Cs", "3a", 0, 0, 0], ["Pa", "3b", 0, 0, 0.5], ["Br", "18h", 0.1702, 0.8298, 0.4229]], "relaxed_in": "r²SCAN+rVV10", "starting_structure": "a calculated one from the Open Quantum Materials Database"}, "values": {"filled_shells": {"Cs 5p": {"electrons_per_atom": 6.0, "centre_eV": -7.14, "lower_mark_eV": -7.2, "upper_mark_eV": -7.1}, "Pa 6d": {"electrons_per_atom": 2.6, "centre_eV": null, "lower_mark_eV": null, "upper_mark_eV": -1.6}, "Pa 5f": {"electrons_per_atom": 1.6, "centre_eV": -1.05, "lower_mark_eV": -1.6, "upper_mark_eV": -0.6}, "Br 4p": {"electrons_per_atom": 5.2, "centre_eV": -1.42, "lower_mark_eV": -2.6, "upper_mark_eV": -0.4}}, "shares_within_0.3_eV_of_the_valence_band_top_percent": {"Br 4p": 98, "Pa 5f": 1, "the rest": 1}, "shares_within_0.3_eV_of_the_conduction_band_bottom_percent": {"Pa 5f": 94, "Br 4p": 5, "the rest": 1}, "shares_of_the_highest_filled_state_percent": {"Br 4p": 99, "Pa 6d": 1}, "shares_of_the_lowest_empty_state_percent": {"Pa 5f": 100}}, "ground_state": {"method": "r²SCAN+rVV10", "program": "our DFT code", "energy_above_hull_meV_per_atom": 63, "magnetic_order": "none"}, "notes_on_the_results": {"notes": ["Part of Pa 6d lies far down, among the s bands, which pull its lower mark down to −13.7 eV, and can pull its centre too, which comes out at −3.96 eV, so neither is given as a value.", "The highest energy at which Cs 5p holds most of the states is −7.09 eV, and the next band begins 3.95 eV above that.", "The remaining notes are on the crystal's structure and ground state.", "The crystal lies 63 meV per atom above another structure of this formula, one built by analogy with a form of CsTaI₆, in space group C2/c."]}, "run_times": {"this_property": ["Our DFT code, r²SCAN+rVV10 single point with density of states (8 atoms, 4×4×4 k-mesh, 9×9×9 k-mesh for the density of states): 36 s on 16 vCPUs (Intel Xeon)."]}}